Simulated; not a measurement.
{"formula": "Ca2NF", "space_group": "Fd-3m", "property": "electric field gradients and quadrupole couplings", "method": {"name": "r²SCAN", "program": "dft", "known_error": "In our tests on 74 crystals, 83 quadrupole couplings of various elements lay typically 10% from the measured ones, and within 25% four times in five, though small ones can be far off."}, "notes": ["The gradients are for atoms at rest. Vzz is the tensor's principal value of largest size. A coupling is the size of eQVzz/h, for the isotope's tabulated quadrupole moment Q (Stone, IAEA, INDC(NDS)-0833, 2021).", "The remaining notes are on the crystal's structure and ground state.", "The gap in r²SCAN is typically 20 to 30% too narrow, by our tests."], "values": {"sites": {"Ca": {"Vzz_1e21_V_per_m2": 2.81, "asymmetry": 0.0, "isotope": "43Ca", "quadrupole_coupling_size_MHz": 2.78, "highest_NQR_line_MHz": 0.595}, "N": {"Vzz_1e21_V_per_m2": -1.1, "asymmetry": 0.0, "Vzz_axis": "along ⟨111⟩", "isotope": "14N", "quadrupole_coupling_size_MHz": 0.542, "highest_NQR_line_MHz": 0.407}, "F": {"Vzz_1e21_V_per_m2": 1.65, "asymmetry": 0.0}}}, "structure": {"origin_choice": 2, "cell": {"a": 9.93}, "sites": [["Ca", "32e", 0.2396, 0.2396, 0.2396], ["N", "16c", 0, 0, 0], ["F", "16d", 0.5, 0.5, 0.5]], "relaxed_in": "r²SCAN", "starting_structure": "a calculated one from the Open Quantum Materials Database"}, "ground_state": {"method": "r²SCAN", "program": "dft", "energy_above_hull_meV_per_atom": 0, "magnetic_order": "none"}, "notes_on_the_results": {"notes": ["By Löwdin's projections, N's p orbital along the axis of Vzz holds 1.45 electrons, and the two across it 1.45 each on average. These counts move charge from anions to cations, so they compare only between sites with like neighbours, and to about 0.03 electron. So small an imbalance says little about the gradient."]}, "run_times": {"this_property": ["r²SCAN single point with electric field gradients (16 atoms, 6×6×6 k-mesh): 5 s on 4 vCPUs (AMD EPYC).", "r²SCAN single point (16 atoms, 6×6×6 k-mesh): 7 s on 4 vCPUs (AMD EPYC).", "Together these used 48 vCPU-seconds."]}}